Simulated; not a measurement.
{"formula": "In2TiO5", "space_group": "Pnma", "property": "point defect", "of": {"defect": "Er on In's site", "site": ["In", "4c", 0.0999, 0.25, 0.0835]}, "method": {"name": "HSE06 supercell at one k-point, with the atoms held where r²SCAN left them after a search in PBEsol, and corrected for its size, with the 4f electrons of Er held in the core, as many as Er³⁺ has", "program": "VASP 6.6.1, with our DFT code for the band gap and the permittivities, and pydefect 0.10.1 for the correction", "known_error": "This sort of defect wasn't checked systematically, but donors' levels deeper than 0.1 eV were 0.3 eV from measured ones on average, and anion vacancies' 0.5 eV; any level at which the 4f shell of Er gains or loses an electron is missing, and so is any charge that needs one."}, "notes": ["The 4f electrons of Er are held in the core, so any band edge, level or trapping that they would bring is left out.", "An electron that might trap itself beside it wasn't sought. This Er has no valence electron left to give once the defect's charge is 0, so at +2 the further holes are on the host's atoms, some of which may have formed a new bond. Only the nearest neighbours are listed, so longer bonds may be left out.", "In such a compound of Ti, HSE06's gap may be too wide as well as too narrow, and the levels' depths err with it.", "The remaining notes are on the crystal's structure and ground state.", "The gap in r²SCAN is typically 20 to 30% too narrow, by our tests."], "caution": "Some of these results are doubtful; see the notes after them.", "structure": {"cell": {"a": 7.277, "b": 3.5, "c": 14.955}, "sites": [["In", "4c", 0.0999, 0.25, 0.0835], ["In", "4c", 0.1725, 0.25, 0.7395], ["Ti", "4c", 0.1088, 0.25, 0.4222], ["O", "4c", 0.2411, 0.25, 0.3195], ["O", "4c", 0.3464, 0.25, 0.4957], ["O", "4c", 0.3714, 0.25, 0.1487], ["O", "4c", 0.4264, 0.25, 0.9545], ["O", "4c", 0.4391, 0.25, 0.6756]], "relaxed_in": "r²SCAN", "starting_structure": "a calculated one from the Materials Project"}, "values": {"host_band_gap_eV": 3.69, "stable_charges": null, "transition_levels": [{"charges": "+2/0", "above_valence_band_eV": null, "below_conduction_band_eV": null}]}, "ground_state": {"method": "r²SCAN", "program": "our DFT code", "energy_above_hull_meV_per_atom": 0, "magnetic_order": "none"}, "notes_on_the_results": {"notes": ["Charges from +2 to −2 were calculated, in a supercell of 128 atoms whose images lie 10.1 Å apart. There, at one mean-value k-point, away from Γ, VASP relaxed 16 defect structures with PBEsol, and then, with r²SCAN, the best at each charge that the defect held. A relaxation stops, often at its first step in the second functional, once it is predicted to gain under 4 meV more in the first or 8 meV in the second, and that gain is counted. One that runs out of steps may have up to 50 meV left. The size correction (after Kumagai and Oba) uses a static permittivity of 18 to 28 by axis. Of two sites it is on the one that is lowest at a charge of 0, by 0.10 eV in PBEsol. Its other charges were started only there, and on another site its levels may differ.", "VASP then ran HSE06 on three of the defect's structures and on the perfect cell, with the atoms held. Those are the states that were stable in r²SCAN or might become so, and the hybrid hasn't tested any other charge. The valence-band top is the perfect cell's highest level, moved by r²SCAN's step from its k-point to the true top, and the gap of 3.7 eV is HSE06's by our DFT code.", "The study in r²SCAN has these doubts. A hole traps itself beside it by 0.78 eV, and in the perfect crystal by 0.71 eV, so the defect hardly binds it, and the energy and levels at a charge of +1 aren't counted. Whether a charge more positive than 0 is stable isn't known, since that turns on an energy that this method can't give. The hybrid ran only on its structures, so a level beside a charge of +1 isn't settled here either.", "As the Fermi level rises through the gap, the defect's charge seems to go from +2 to 0. (+2/0) isn't settled, and came out 0.82 eV above the valence-band top and 2.87 eV below the conduction-band bottom. It takes more than one electron at once (negative U), and there the charge +1 lies 0.17 eV higher. No negative state was found to be stable in the gap.", "Counting from the valence-band top, the study from r²SCAN's energies, in the same gap, has (+2/+1) unsettled at 0.68 eV; (+1/0) at 0.78 eV. That study's energy at a charge of +1 isn't plain r²SCAN's, whose self-interaction tends to spread a carrier. The trapped hole's energy is taken from its orbital, as calculated in the same structure without that carrier. Not all of that study's levels are settled.", "At a charge of 0, it has 7 O at 2.24 to 2.50 Å, where In had 6 O at 2.19 to 2.25 Å. At a charge of +2, it has 7 O at 2.13 to 2.49 Å, where In had 6 O at 2.19 to 2.25 Å, and one O atom has moved 1.8 Å off its site.", "With self-interaction taken out, the study in r²SCAN traps a hole 0.78 eV from the valence-band top, at a charge of +1. Methods can differ by half an eV or more on such a carrier, even on one structure."]}, "run_times": {"this_property": ["Our DFT code, r²SCAN single point (32 atoms, 30 k-points): 18 s on 4 vCPUs (AMD EPYC).", "Our DFT code, HSE06 single point with band energies (32 atoms, 30 k-points, bands at 3 k-points): 3.9 min on 16 vCPUs (AMD EPYC).", "Our DFT code, r²SCAN single point with band energies (32 atoms, 64 k-points, bands at 4 k-points): 13 s on 16 vCPUs (AMD EPYC).", "Our DFT code, r²SCAN DFPT Γ-point phonons, permittivity and Born charges with their ground state (32 atoms, 42 k-points, further k-points of its own for the field's response): 1.8 min on 16 vCPUs (AMD EPYC).", "pydefect, finite-size charge corrections, 20 runs: 2 to 8 s each on 4 vCPUs, summing to 70 s.", "Its runs, timed or not, include those on the perfect crystal, and the semilocal search for the defect's structures."]}}